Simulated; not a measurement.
{"film": "amorphous In–Ga oxide (In:Ga = 3:1)", "defect": "an oxygen vacancy", "method": "Plane-wave PAW DFT in VASP 6.6.1, with the potentials In_d, Ga_d_GW, Zn, O and H, at 450 eV, in a periodic amorphous cell of about 72 metal atoms, made self-consistent at the one k-point (¼, ¼, ¼). Each run begins with a rough one in PBEsol, which in a charged cell gives a BRMIX warning, as it starts from neutral atoms. Every run is a single point at a structure that r²SCAN relaxed in our DFT code, in a cell that a learned potential had quenched. A defect's structure is a minimum from a search about one site. It needn't be the lowest there, nor its charge the stable one. The cell has one defect for about 100 O, and a uniform background cancels any charge. Its O are matched to the perfect film's by the least movement, which also names any vacant site, and a distance from the defect is from the nearest of that site and its H. The O K edge is the absorption of X-rays by one O's 1s electron, in the dipole approximation, as the mean of three polarisations. The cell is made self-consistent, without spin, with a whole 1s electron or half of one taken from that O and from the cell, in the meta-GGA r²SCAN or LAK. With that density held, the empty levels are found at four special k-points. A line's energy is its level, plus the cost in total energy of the whole hole in the same functional, plus one constant for each method, which puts crystalline ZnO's highest peak at 537.6 eV, the median of seven published spectra, which span 1.1 eV. Lines are Gaussians, 1 eV wide at half height, and there are no vibrations or excitations of a second electron. Everything is for 528 to 548 eV. The edge is where the cross-section first reaches 0.25 Mb, the mean energy is weighted by it, and a peak is a maximum that stands out by 3% of the highest. An initial-state shift is the depth of r²SCAN's 1s level with no hole, less the mean in the perfect cell. For that, the levels of the half of the atoms that lie furthest from the defect are aligned with the perfect cell's. The O is the hydroxyl's, or at a vacancy the one within 4 Å whose level the vacancy changes most, up or down. It's compared with the O at the same site of the perfect film. A film's spectrum would be the mean over all its O. The initial-state shifts aren't corrected for the charged defect's periodic images or background. In, Ga and Zn count as bonded to O within 2.65, 2.35 and 2.5 Å, and to H within 2.45, 2.2 and 2.25, and H to O within 1.3.", "film's_making": "The film is modelled by 8 cubic, periodic and stoichiometric cells of 180 atoms, with no surface and no hydrogen of their own. A learned potential cooled each from a melt, at 10 K/ps from 1,900 to 700 K, at no pressure. r²SCAN relaxed the cells to zero pressure, though a cube keeps a shear stress of about 1 GPa, and aged them: it put a vacancy (neutral, and +2) or a proton at each O, or a hydride beside each metal atom, relaxed, undid that and relaxed again, and kept any form that was over 0.04 eV lower with no O–O or metal–metal bond. A wider search can still find lower ones. A sputtered or ALD film isn't made so, and its structure may differ.", "known_errors": "At three sites in r²SCAN with a whole hole, a 3×3×3 mesh in place of the four k-points changed the cross-section by 1% on average, and moved the edge and peaks by at most 0.1 eV, though a faint peak can come or go. No larger cell was tried, and no second code has repeated a spectrum.", "lab_check": "Six measured peaks of crystalline β-Ga₂O₃, In₂O₃ and Mg(OH)₂ were compared with our nearest ones. On the scale that we had fixed beforehand, from the highest peaks of ZnO and MgO, r²SCAN's with a whole hole were 1.0 eV off on average, or 30% of the peaks' spacing, which misses our bar of 15%. That matched different peaks of MgO, so after seeing the spectra we set the scale here on ZnO alone. On it the miss is 0.5 eV (15%) with a whole hole in either functional, which is no fresh test. Half a hole does as well on the oxides, but gives no separate first peak in the hydroxide. The heights weren't checked, and we found no measured spectrum of a film like these or of a defect.", "series": "O K edges: oxygen vacancies in amorphous In–Ga oxide (In:Ga = 3:1)", "cell": {"name": "cell 3, site 130", "atoms_with_no_defect": "In54 Ga18 O108", "side_Å": 13.35, "film's_density_g/cm³": 6.51}, "charge": "+2", "metals_about_the_vacant_site_in_the_perfect_film": "In3", "atoms_within_4_Å_of_the_defect_or_described_below,_by_their_numbers_in_this_cell,_xyz_in_Å": "the vacant site: 0.00 0.00 0.00; O 158: 0.06 0.81 1.59; In 9: 2.01 0.70 0.84; In 33: -0.95 -2.06 -1.06; O 89: -1.89 -1.59 0.77; In 6: -0.42 2.31 -1.18; In 28: -2.35 0.53 1.07; O 129: -2.19 1.29 -0.92; O 123: 1.45 2.56 -0.30; O 149: 2.93 0.39 -0.99; O 115: 0.78 -2.18 -2.26; O 82: -1.77 -0.97 -2.78; Ga 67: -0.55 0.92 3.34; O 140: 0.99 -3.38 0.32; O 164: 0.46 1.81 -3.02; O 159: 2.63 -0.77 2.33; O 111: -2.08 -0.11 3.14; O 175: -2.46 2.43 1.99", "O": "atom 89", "is": "the most changed O within 4 Å", "neighbours_(and_how_many_O_each_metal_has)": "In at 2.11 Å (4 O), In at 2.19 Å (6 O), In at 2.27 Å (6 O), In at 2.45 Å (5 O)", "from_the_defect_Å": 2.59, "in_the_perfect_film": "In at 2.14 Å (6 O), In at 2.20 Å (5 O), In at 2.23 Å (5 O), In at 2.31 Å (5 O)", "moved_from_there_Å": 0.21, "initial-state_shift_in_r²SCAN_eV": 0.54, "of_which_the_change_from_the_perfect_film_eV": 0.45, "absorption_in_the_perfect_film": {"cross-section_in_Mb_at_every_0.5_eV_from_528_eV": {"r²SCAN, whole hole": "0.00 0.00 0.00 0.00 0.01 0.04 0.12 0.30 0.65 1.07 1.22 0.98 0.67 0.52 0.50 0.52 0.53 0.54 0.62 0.69 0.72 0.77 0.75 0.65 0.54 0.50 0.54 0.52 0.42 0.33 0.28 0.27 0.30 0.32 0.31 0.29 0.29 0.28 0.30 0.34 0.36", "r²SCAN, half a hole": "0.00 0.00 0.00 0.01 0.03 0.09 0.19 0.37 0.67 1.06 1.26 1.09 0.82 0.67 0.63 0.61 0.59 0.65 0.73 0.78 0.91 0.97 0.91 0.77 0.65 0.65 0.69 0.64 0.52 0.42 0.37 0.38 0.40 0.37 0.33 0.32 0.30 0.31 0.34 0.37 0.40", "LAK, whole hole": "0.00 0.00 0.00 0.00 0.01 0.04 0.13 0.32 0.69 1.07 1.17 0.92 0.65 0.53 0.52 0.52 0.51 0.52 0.60 0.65 0.68 0.73 0.69 0.60 0.51 0.48 0.52 0.51 0.41 0.32 0.28 0.28 0.31 0.32 0.30 0.29 0.29 0.28 0.31 0.34 0.36"}, "peaks_in_eV_(and_Mb)": {"r²SCAN, whole hole": "532.9 (1.23), 538.6 (0.77), 541.2 (0.55), 544.5 (0.32)", "r²SCAN, half a hole": "533.0 (1.26), 538.5 (0.97), 541.0 (0.69)", "LAK, whole hole": "532.9 (1.19), 538.5 (0.73), 541.2 (0.53), 544.4 (0.32)"}, "edge_eV": {"r²SCAN, whole hole": 531.4, "r²SCAN, half a hole": 531.2, "LAK, whole hole": 531.35}, "mean_energy_eV": {"r²SCAN, whole hole": 538.07, "r²SCAN, half a hole": 538.13, "LAK, whole hole": 538.05}}, "absorption_with_the_defect": {"cross-section_in_Mb_at_every_0.5_eV_from_528_eV": {"r²SCAN, whole hole": "0.00 0.00 0.00 0.01 0.05 0.18 0.32 0.47 0.69 0.88 0.94 0.96 0.83 0.65 0.59 0.64 0.62 0.61 0.64 0.63 0.57 0.57 0.59 0.55 0.49 0.48 0.48 0.42 0.34 0.29 0.26 0.24 0.25 0.28 0.30 0.32 0.31 0.30 0.30 0.31 0.34", "r²SCAN, half a hole": "0.00 0.00 0.00 0.02 0.08 0.20 0.36 0.55 0.79 0.95 1.05 1.05 0.94 0.80 0.80 0.76 0.72 0.78 0.81 0.73 0.71 0.79 0.75 0.65 0.62 0.64 0.60 0.51 0.42 0.35 0.31 0.30 0.32 0.34 0.35 0.34 0.32 0.31 0.31 0.34 0.37", "LAK, whole hole": "0.00 0.00 0.00 0.01 0.10 0.24 0.32 0.45 0.67 0.83 0.90 0.93 0.82 0.68 0.65 0.67 0.60 0.58 0.59 0.58 0.54 0.54 0.56 0.52 0.47 0.46 0.47 0.41 0.33 0.29 0.25 0.24 0.25 0.28 0.30 0.31 0.31 0.30 0.30 0.31 0.34"}, "peaks_in_eV_(and_Mb)": {"r²SCAN, whole hole": "533.3 (0.96), 535.5 (0.65), 537.2 (0.64), 538.9 (0.59)", "r²SCAN, half a hole": "533.2 (1.07), 536.9 (0.81), 538.6 (0.79), 545.0 (0.35)", "LAK, whole hole": "533.4 (0.94), 535.4 (0.67), 538.9 (0.56)"}, "edge_eV": {"r²SCAN, whole hole": 530.75, "r²SCAN, half a hole": 530.66, "LAK, whole hole": 530.57}, "mean_energy_eV": {"r²SCAN, whole hole": 537.72, "r²SCAN, half a hole": 537.73, "LAK, whole hole": 537.69}}, "change_from_the_perfect_film_eV": {"edge": {"r²SCAN, whole hole": -0.65, "r²SCAN, half a hole": -0.54, "LAK, whole hole": -0.78}, "mean energy": {"r²SCAN, whole hole": -0.34, "r²SCAN, half a hole": -0.4, "LAK, whole hole": -0.36}}, "run_times": ["r²SCAN ground state, with core levels and field gradients, in VASP, 2 runs (179 to 180 atoms): 660 to 694 s each on 16 vCPUs (AMD EPYC, Intel Xeon).", "r²SCAN single point with a core hole, and its absorption at that density, in VASP, 2 runs (179 to 180 atoms): 3,027 to 3,368 s each on 16 vCPUs (AMD EPYC).", "r²SCAN single point with half a core hole, and its absorption at that density, in VASP, 2 runs (179 to 180 atoms): 1,965 to 2,208 s each on 16 vCPUs (Intel Xeon).", "LAK single point with a core hole, and its absorption at that density, in VASP, 2 runs (179 to 180 atoms): 3,194 to 3,688 s each on 16 vCPUs (AMD EPYC).", "LAK ground state, with core levels and field gradients, in VASP, 2 runs (179 to 180 atoms): 600 to 690 s each on 16 vCPUs (AMD EPYC)."]}